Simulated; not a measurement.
{"formula": "LiBiP2O7", "space_group": "P2_1", "property": "orbital make-up of the electronic states", "method": {"name": "r²SCAN, with Löwdin's projections of the states", "program": "our DFT code", "known_error": "In our tests on 61 crystals, our DFT code and VASP agreed within 0.05 eV on a centre and 1 point on a share nine times in ten, but another choice of orbitals often changes a share by 10 to 60% of itself, and typically moves a centre by 0.1 eV, or by 0.3 for an early metal's d and 0.7 for a metal's p."}, "notes": ["Our DFT code projects the states on free atoms' orbitals, made orthogonal by Löwdin's method, and our own script averages over energy, so counts and shares are approximate.", "A shell's centre is the mean energy of the middle 80% of its filled states, over all its element's atoms, and its marks are the means around their 10% and 90% points. Its count includes its share of the bonds, so a formally empty shell has one too.", "What a shell has below the lowest energy that is counted, as in the 2s bands of N, O and F, is left out, so its count can be short.", "Energies are from the valence-band top, and states are counted down to −12 eV, or −17 for Bi 6s. A shell may have gaps between its marks, so its centre is a mean and needn't be a level. Weight in a distant band can pull a mark far out, and the centre too.", "The shares of the highest filled and the lowest empty state are means over any states that are degenerate with them. Those within 0.3 eV can differ, since a flatter band nearby can outweigh that state.", "The rest of the states lies in shells that aren't named, such as most elements' outer s, or in no orbital, as between the atoms. Most metals' empty p shells aren't projected on, so their neighbours' counts and shares take in part of that weight.", "These states are calculated without spin–orbit coupling, which would split Bi 6p.", "The remaining notes are on the crystal's structure and ground state.", "With spin–orbit coupling a gap in r²SCAN is usually too narrow, so it needn't be nearer the real one than the gap without."], "caution": "The crystal's structure or ground state is in some doubt; see the notes after the results.", "structure": {"cell": {"a": 4.757, "b": 8.958, "c": 7.346, "beta": 111.1}, "sites": [["Li", "2a", 0.1932, 0, 0.1515], ["Bi", "2a", 0.2376, 0.3482, 0.2507], ["P", "2a", 0.1323, 0.0591, 0.5639], ["P", "2a", 0.4242, 0.673, 0.063], ["O", "2a", 0.1769, 0.5641, 0.4221], ["O", "2a", 0.1434, 0.1005, 0.3678], ["O", "2a", 0.2373, 0.5293, 0.036], ["O", "2a", 0.2321, 0.8124, 0.0362], ["O", "2a", 0.2684, 0.9042, 0.6342], ["O", "2a", 0.3904, 0.1686, 0.0684], ["O", "2a", 0.3456, 0.1812, 0.7145]], "relaxed_in": "r²SCAN", "starting_structure": "a calculated one from the Materials Project"}, "values": {"filled_shells": {"Bi 6s": {"electrons_per_atom": 1.9, "centre_eV": -7.65, "lower_mark_eV": -10.4, "upper_mark_eV": -0.4}, "Bi 6p": {"electrons_per_atom": 1.2, "centre_eV": -4.47, "lower_mark_eV": -6.8, "upper_mark_eV": -1.6}, "P 3p": {"electrons_per_atom": 1.1, "centre_eV": -5.36, "lower_mark_eV": -9.1, "upper_mark_eV": -2.5}, "O 2p": {"electrons_per_atom": 5.0, "centre_eV": -2.97, "lower_mark_eV": -6.9, "upper_mark_eV": -0.7}}, "shares_within_0.3_eV_of_the_valence_band_top_percent": {"O 2p": 82, "Bi 6s": 12, "Bi 6p": 1, "P 3p": 1, "the rest": 3}, "shares_within_0.3_eV_of_the_conduction_band_bottom_percent": {"Bi 6p": 70, "O 2p": 11, "P 3p": 3, "the rest": 15}, "shares_of_the_highest_filled_state_percent": {"O 2p": 84, "Bi 6s": 12, "Bi 6p": 1, "the rest": 3}, "shares_of_the_lowest_empty_state_percent": {"Bi 6p": 70, "O 2p": 8, "P 3p": 4, "Bi 6s": 1, "the rest": 16}}, "ground_state": {"method": "r²SCAN", "program": "our DFT code", "energy_above_hull_meV_per_atom": 24, "magnetic_order": "none"}, "notes_on_the_results": {"notes": ["The remaining notes are on the crystal's structure and ground state.", "The crystal's relaxation moved far from the starting structure.", "The crystal lies 24 meV per atom above another structure of this formula, one from the Materials Project in space group P2_1/c.", "Without spin–orbit coupling, a wide gap in r²SCAN of an oxide of Bi is typically within about 10% of the measured edge of absorption."]}, "run_times": {"this_property": ["Our DFT code, r²SCAN single point with density of states (22 atoms, 72 k-points, 672-point k-mesh for the density of states): 91 s on 16 vCPUs (Intel Xeon)."]}}